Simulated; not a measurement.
{"compound": "Mo(C16H20)H2", "formula": "C16H22Mo", "g_per_mol": 310.3, "ligands_with_charges_guessed_from_their_bond_lengths": {"C16H20": "CC(C)(c1ccc[cH-]1)C(C)(C)c1ccc[cH-]1, bound by 10 C", "H": "[H-], bound by 1 H"}, "crystal": "The start is a measured structure (at 173 K, Ahmed et al., 2007, doi:10.1021/om7004657; COD 4073560). As it's used here, it's in C2/c and is made of molecules, with 4 C16H22Mo in a primitive cell.", "method": "Plane-wave PAW DFT in VASP 6.6.1, at 520 eV, without spin–orbit coupling. rev-vdW-DF2 relaxed the crystal, with its cell and in its starting symmetry unless a mode at Γ proved clearly unstable, and the free molecule. r²SCAN-D4, r²SCAN+rVV10 and, in all but the dearest crystals, PBE0-D4 are single points on those structures. The compound is taken to stay this crystal and to evaporate whole: melting, other crystal forms, the loss of a ligand and decomposition weren't calculated, so a value doesn't show that it can be sublimed. Each molecule is in a cube that keeps it over 9 Å from its images, with a dipole correction. The crystal's k-mesh is 2×2×1 for its energies, in a primitive cell of 7.6×10.9×16.7 Å, and repeats over at least 10.5 Å for its relaxation. PBE0's exact exchange is cut off at 7 Å in both phases. No larger or smaller molecule was tried in the vapour. Its vibrations weren't calculated, so it has no vapour pressure, and the crystal's stability is untested.", "known_errors": ["In a check against measurements, rev-vdW-DF2 met our marks for enthalpies and temperatures, but missed our mark for changes between like compounds. They're mostly halides, carbonyls, cyclopentadienyls and β-diketonates, with no amide or alkoxide. Some vibrations, single points and gases' shapes were redone after its first scores.", "On 69 measured crystals the enthalpy's mean error was 13% in rev-vdW-DF2, 13% in r²SCAN-D4, 19% in r²SCAN+rVV10 and 11% in PBE0-D4, with biases of +8%, +3%, +17% and +3%. Part of that is the measurements', as two of one compound differ by 13% on average, in the 39 that have several. In rev-vdW-DF2 the change between 92 like pairs was off by 14 kJ/mol (81% of its mean size), with the right sign in 40 of the 53 changes of 10 kJ/mol or more.", "On 29, the kelvins at which a measured pressure is reached were off by 8%, 12%, 8% and 12%, in that order of methods, and the pressures by a mean 1.0, 1.6, 1.0 and 1.7 powers of ten. For the 16 metal-organics, hypothetical packings included, log10 of the calculated pressure over the measured one averaged +1.2, +1.9, +0.1 and +2.4, and 9 M(acac)3's entropies of sublimation were 12 to 20% too high, which r²SCAN+rVV10's high enthalpies offset.", "Hypothetical packings were off by 24% in 25 enthalpies and 15% in 6 temperatures, in rev-vdW-DF2. The worst temperature, ZrBr4's, was off by -44%.", "A second DFT program, our DFT code, repeated 44 early crystals' static energies on the same structures. It differed by a mean 1.5% in r²SCAN+rVV10, but was always lower in rev-vdW-DF2: by 4 to 7% for compounds with carbon, and by up to 18% for halides.", "In small crystals, 680 eV (six tested) or finer grids (five) moved the static energies by 0.6% at most. Another 3 Å on the least vacuum and the mesh's least repeat (eleven) moved them by up to 0.3%, or 2% in SbI3. A larger cell for the vibrations moved six crystals' entropies by up to 1.6%, and their lowest optical modes by up to 7%, but in 39 whose first cell had forces of over 0.04 eV/Å it moved the entropy by up to 6%, and in 17 of those a low mode by 10 to 58%. ", "For a random 30 early molecules of over 35 atoms, a longer search of the gas's shapes, from another seed, gained at most 0.6 kJ/mol (0.3% of the static energy). "], "spin": {"net_unpaired_electrons": "0", "about": "No other spin of the crystal's own molecule was calculated."}, "sublimation": [{"change": "Mo(C16H20)H2, crystal → Mo(C16H20)H2, gas", "static_energy_kJ_per_mol": {"rev-vdW-DF2": 122.8, "r²SCAN-D4": 110.4, "r²SCAN+rVV10": 128.4, "PBE0-D4": 107.3, "range": "21.1 kJ/mol, 18% of their mean size"}, "enthalpy_at_298_K_kJ_per_mol_guessed_as_2RT_less": {"rev-vdW-DF2": 117.8, "r²SCAN-D4": 105.5, "r²SCAN+rVV10": 123.5, "PBE0-D4": 102.3, "range": "21.2 kJ/mol, 19% of their mean size"}}], "parts_of_the_first_static_energy_kJ_per_mol": {"parting_the_rigid_molecules_in_rev-vdW-DF2": 124.8, "their_relaxing_in_the_gas_in_rev-vdW-DF2": -2.0, "the_D4_term_of_r²SCAN-D4": 69.5, "the_D4_term_of_PBE0-D4": 111.5}, "in_rev-vdW-DF2": {"mean_bonds_Å": {"measured": {"Mo–C": 2.281}, "relaxed_crystal": {"Mo–C": 2.286}, "gas": {"Mo–C": 2.281}}, "crystal": {"density_g_per_cm3": 1.605, "short_contacts_between_molecules_Å": {"C···H": 2.8, "H···H": 2.26, "C···C": 3.45, "Mo···C": 4.3}, "space_group": "C2/c", "hall_symbol": "-C 2yc", "cell_Å_and_degrees": [32.633, 7.559, 10.876, 90.0, 106.801, 90.0], "fractional_sites": "Mo 0.1824 0.2497 0.6926; C 0.0714 0.0199 0.5170; C 0.0481 0.1194 0.7018; C 0.0717 0.4783 0.6788; C 0.0477 0.3790 0.4532; C 0.0820 0.1497 0.6306; C 0.0818 0.3486 0.5826; C 0.1894 0.1023 0.8887; C 0.1939 0.9767 0.7961; C 0.1888 0.3967 0.5079; C 0.1935 0.5225 0.6082; C 0.1484 0.1834 0.8433; C 0.1554 0.9759 0.6914; C 0.1478 0.3153 0.4831; C 0.1552 0.5232 0.6470; C 0.1266 0.1062 0.7192; C 0.1263 0.3925 0.5702; H 0.0738 0.8827 0.5531; H 0.0932 0.0323 0.4570; H 0.0385 0.0398 0.4558; H 0.0466 0.9775 0.7239; H 0.0161 0.1598 0.6417; H 0.0553 0.1924 0.7930; H 0.0739 0.6156 0.6468; H 0.0938 0.4658 0.7760; H 0.0389 0.4588 0.6843; H 0.0463 0.5209 0.4284; H 0.0157 0.3400 0.4587; H 0.0544 0.3056 0.3739; H 0.2134 0.1323 0.9791; H 0.2220 0.8954 0.8019; H 0.2126 0.3668 0.4584; H 0.2216 0.6040 0.6504; H 0.1361 0.2835 0.8954; H 0.1490 0.8894 0.6084; H 0.1354 0.2148 0.4100; H 0.1490 0.6099 0.7192; H 0.2250 0.3436 0.8055; H 0.2249 0.1563 0.6525"}, "gas": {"Mo(C16H20)H2": {"search": "The learned potential OrbMol-v2 relaxed 16 shaken starts, with any groups turned, and no other isomer tried. DFT relaxed the shape that it has in the crystal's start, and the potential's lowest. They ended within 0.3 kJ/mol.", "ligand_atoms_at_bonding_distance": "Mo has 10 C and 2 H", "dipole_D": 2.5, "structure_Å": "Mo -0.559 1.084 0.147; C -0.668 -2.808 -0.774; C 1.400 -2.341 -2.035; C 2.731 -1.192 0.230; C 1.282 -2.859 1.328; C 0.485 -1.798 -0.921; C 1.260 -1.586 0.461; C -0.296 1.753 -2.087; C -1.605 1.229 -1.919; C -1.006 0.772 2.430; C 0.163 1.568 2.300; C 0.646 0.737 -1.760; C -1.503 -0.133 -1.494; C -0.778 -0.480 1.795; C 1.150 0.816 1.586; C -0.092 -0.449 -1.370; C 0.564 -0.466 1.245; H -0.279 -3.810 -0.543; H -1.220 -2.879 -1.723; H -1.385 -2.530 0.011; H 1.861 -3.298 -1.739; H 2.201 -1.639 -2.303; H 0.802 -2.523 -2.942; H 3.215 -0.989 1.197; H 2.842 -0.295 -0.396; H 3.282 -2.014 -0.248; H 1.877 -2.672 2.236; H 1.748 -3.699 0.788; H 0.278 -3.168 1.649; H -0.050 2.768 -2.385; H -2.531 1.775 -2.075; H -1.933 1.077 2.907; H 0.284 2.582 2.667; H 1.725 0.846 -1.826; H -2.339 -0.808 -1.344; H -1.491 -1.300 1.764; H 2.166 1.143 1.390; H -0.238 2.765 0.165; H -2.099 1.766 0.451"}}}, "run_times": ["r²SCAN single point on a molecule, to choose its spin, in VASP (39 atoms): 81 s on 16 vCPUs (AMD EPYC).", "rev-vdW-DF2 relaxation of a crystal and its cell in VASP (156 atoms): 1,410 s on 16 vCPUs (Intel Xeon).", "single points on a crystal, up to r²SCAN+rVV10, in VASP (156 atoms): 742 s on 16 vCPUs (AMD EPYC).", "single points on a crystal, up to PBE0, in VASP (156 atoms): 4,448 s on 16 vCPUs (AMD EPYC).", "rev-vdW-DF2 single point on a molecule in its crystal's shape, in VASP (39 atoms): 99 s on 16 vCPUs (AMD EPYC).", "a search of a molecule's shapes, with the learned potential OrbMol-v2 (39 atoms): 76 s on 8 vCPUs (AMD EPYC).", "rev-vdW-DF2 relaxation of a molecule in VASP, 2 runs (39 atoms): 936 to 1,144 s each on 16 vCPUs (AMD EPYC).", "single points on a molecule, up to r²SCAN+rVV10, in VASP (39 atoms): 341 s on 16 vCPUs (AMD EPYC).", "single points on a molecule, up to PBE0, in VASP (39 atoms): 392 s on 16 vCPUs (AMD EPYC)."]}